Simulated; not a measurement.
{"title": "A matched pair for the selective deposition of Mo: MoO₂Cl₂, with BuPO₃H₂ as the inhibitor, on Co(0001) and on HfO₂", "precursor": "MoO₂Cl₂ [dichlorodioxomolybdenum]", "inhibitor": "BuPO₃H₂ [butylphosphonic acid]", "co-reactant": "H₂ [hydrogen]", "series": ["Selective deposition: MoO₂Cl₂ [dichlorodioxomolybdenum], after BuPO₃H₂ [butylphosphonic acid], on two surfaces. The first is each member in turn, and the second is amorphous HfO₂ with 6.7 OH per nm²", "Selective deposition: MoO₂Cl₂ [dichlorodioxomolybdenum], after each inhibitor, on two surfaces. The first is bare Co(0001), and the second is amorphous HfO₂ with 6.7 OH per nm²"], "method": "Plane-wave PAW DFT, on periodic slabs. Learned potentials quenched any glass and proposed the poses and paths, and r²SCAN+rVV10 refined the lowest, so it gives the structures, bond lengths and charges. The other functionals' energies are single points on those structures, with hybrids only where the slab has a gap. A lower pose or path may exist, and only a few sorts of first reaction were searched. On a layer those were up to three sorts at what is left of the surface, and one attack on the inhibitor.", "known_errors": "Such calculations failed our test of whether they predict a measured selectivity. A kinetic rule, which we fixed beforehand, turned their energies into a call of growth on one surface, on the other, or with no selectivity. It was right for 22 of 50 published cases (44%), where always saying “no selectivity” is right for 25. Of the 25 selective cases it got 6 and had 3 backwards, and it called 9 of the other 25 selective. Where all the functionals agreed it was right for 19 of 38. On 24 further cases it got 11, as does that same guess. This tests the slabs, the energies and that rule together, and says nothing of any one energy's accuracy. The simpler comparisons of rates that are given here weren't tested themselves, and neither they nor the methods' agreement should be read as a forecast of whether or where a film grows. Each surface is one small, ideal patch, which is taken to stay as it is. A rate is that of the most reactive site that was found, however scarce, so a face with few such sites can seem as reactive as one with many. Steps, grain boundaries, dirt, later reactions, the precursor's decomposition in the gas and the growth of nuclei are left out, so a ratio of first steps' rates isn't a film's selectivity. This method's transition states missed our check against measurements: r²SCAN+rVV10 put 18 of 19, mostly of small molecules on silicon and metals, lower against the gas than experiments do, and was off by 0.38 eV on average (76% of their mean size, or 3.7 decades in a rate at 250 °C), and rev-vdW-DF2 by 0.30 eV (59%). A second check judged r²SCAN+rVV10's mean errors by pass marks that we fixed beforehand. Its measurements are mostly of small molecules, and its desorptions mostly of weakly bound ones, near 200 K. The 55 free-energy barriers to desorption from metals were 22% off, mostly too high, which passes, but is no better than guessing one value for all (rev-vdW-DF2 was 30% off, mostly too low, and misses). Without Au and Ag r²SCAN+rVV10's error is 32%, which would miss. The 31 on bare oxides and graphite were 18% off, which passes (rev-vdW-DF2 was 29% off, and misses). The 20 prefactors of desorption were 1.5 decades off, mostly too high, which only just passes, but is no better than guessing one value for all. The 16 free-energy barriers to a first reaction on metals were 26% off, mostly too low, which misses (rev-vdW-DF2 was 26% off, mostly too low, and misses). The 14 free-energy barriers to a layer's decomposition on metals were 51% off, mostly too high, which misses, and is no better than guessing one value for all (rev-vdW-DF2 was 50% off, and misses). The worst was four times too high, in a perfect layer that left its fragments no free site, and 3 more layers gave no value. The 10 chances that a precursor reacts at a collision were 4.2 decades off, too high in 8, which misses, and is no better than guessing one value for all (rev-vdW-DF2 was 4.0 decades off, too high in 8, and misses). About half of those references are our estimates from the dose that saturates a face, whereas the calculation is for its best site. The 12 chances that H₂ or CH₄ reacts at a collision with a metal were 1.6 decades off, too high in 12, which passes (rev-vdW-DF2 was 1.0 decades off, too high in 10, and passes). The 43 full layers' densities were 27% off, which misses. On metals the outcome was right for 42 of 43 molecules that react on heating, and 18 of 27 that leave whole, which misses. Another 5 of its slowest cases hadn't ended. No rate was checked for a precursor of Mo, Ru or Hf, on a native oxide, or for any precursor on a layer.", "definitions": "Energies are electronic ones, in eV, with no zero-point term. A binding energy, a top and a reaction energy count from the surface and the molecule apart, and are negative where they lie lower. A reaction's top is its highest saddle, or what stands in for one, and its products may lie higher still. Its barrier is that top above the whole molecule's bound state, as it's given. No barrier was searched between that state and the gas or a path's start, so the desorption barrier is taken as the binding's size. A reaction's values are those of the site where its path was followed, and its product may lie lower at another. A table of the fastest reaction's rates takes each method's own fastest at each temperature. But on a layer each reaction's way in from the gas was followed too, and gives the top where it's the harder step. A layer's loss counts from the intact layer, with any co-reactant apart. It's that of one of the better-held molecules, so a weaker one may go sooner, and the last ones later. A method that has no value for it is given r²SCAN+rVV10's in the fates. Those and the uptakes are a freshly dosed layer's, before any co-reactant. A star marks what is bound to the surface, and ·H a molecule or ligand that has taken up a hydrogen.", "rates": {"about": "Rates are by transition-state theory, from each named method's energies on r²SCAN+rVV10's structures, with a value for each temperature. The spread is the range of the methods' logarithms. rev-vdW-DF2 and optB88-vdW are close kin, so their agreement shows little. Gases are ideal, with their translation, rigid rotation, symmetry number and spin. Calculated vibrations are r²SCAN+rVV10's harmonic ones, of the whole molecule and of the surface's light atoms that it engages. A small imaginary one counts as real, and any under 50 cm⁻¹ is raised to that. Vibrations from the clean face are r²SCAN+rVV10's harmonic ones for the same sort of state without the inhibitor, so they leave out any entropy that crowding takes. Estimated vibrations come from a rule of ours, which turns a gas's rigid motions into soft vibrations and is fitted to calculated ones, so their prefactors are only typical ones. On 919 calculated states, most of them outside that fit, it misses the free energy's thermal part by 12% on average (about 13-fold in a rate at 280 °C), and by far more with bulky ligands, so it's shifted to match a like calculated state where there is one. Every site is taken to cover 0.2 nm², to match the calculated one, to ignore its neighbours and to trap each molecule that strikes it while it's empty. Desorption follows from that by detailed balance. “At once” marks a constant over kT/h, about 10¹³ s⁻¹, where this theory fails and no spread is given. A reaction's rate is how fast an unreacted site is converted for good, if that were its only reaction. A product can fall back until its by-product leaves, or until a further step uses it up, which is assumed to take a second. Only the time that a site spends unreacted is counted, so a rate can exceed that step's. A reaction with no barrier, whose product lies below the bound molecule, is taken straight from the gas, with no wait as that molecule, so its rate is an upper limit. A layer's group that leaves as a molecule counts as lost only once it's in the gas. An H atom that splits off an arriving molecule on a metal is assumed not to return. The rate includes the wait for a molecule, so it can't exceed the collisions, and methods that all reach that limit may still differ on the barrier. Tunnelling, other conformers and a weakly bound molecule's free gliding are left out, so the spread isn't the whole error. These are single steps on an ideal face, and not rates of growth.", "celsius": [250, 400, 550], "pressures_Pa": {"inhibitor": 100, "co-reactant": 100}}, "surfaces": {"Co(0001)": {"is": "bare Co(0001)", "work_function_eV": {"r²SCAN+rVV10": 5.11}}, "HfO₂": {"is": "amorphous HfO₂ with 6.7 OH per nm²", "note": "This is one patch of 1.2 nm² of one glass, whose sites differ from each other and from other patches'.", "slab's_band_edges_from_the_vacuum_eV": {"r²SCAN+rVV10": {"highest_filled": -5.69, "lowest_empty": -1.4}, "HSE06-D3(BJ)": {"highest_filled": -6.39, "lowest_empty": -1.07}}}}, "precursor_on_the_clean_surfaces": {"Co(0001)": {"cell": "0.84 nm², 64 atoms before the gas, 3×3 k-points and 540 eV", "whole_molecule": {"held_by": "4 bonds between its Mo and the face's Co, 4 bonds between its O and the face's Co and 2 bonds between its Cl and the face's Co", "shortest_distances_Å": {"its Mo to the face's Co": 2.36, "its O to the face's Co": 1.97, "its Cl to the face's Co": 2.37}, "its_most_stretched_bond": "Mo–Cl, by 18%", "bader_charge_of_the_bound_molecule_e": -1.24, "binding_energy_eV": {"r²SCAN+rVV10": -2.76, "rev-vdW-DF2": -2.22, "optB88-vdW": -2.23, "spread": "0.54 eV (20%)"}, "vibrations": "calculated", "desorption": {"log10_prefactor_per_second_at_400_C": 17.3, "log10_rate_constant_per_second": {"r²SCAN+rVV10": [-8.1, -2.4, 1.2], "rev-vdW-DF2": [-2.9, 1.6, 4.5], "optB88-vdW": [-3.0, 1.6, 4.4], "spread": [4.0, 3.3]}}}, "fastest_reaction_by_r²SCAN+rVV10_at_400_C": {"equation": "MoO₂Cl₂ → MoO₂Cl* + Cl*", "doubts": ["Some of these results are doubtful; see the notes after them."], "sort": "scission of its Mo–Cl bond", "bader_charge_of_the_gas's_atoms_at_its_end_e": -1.26, "reaction_energy_eV": {"r²SCAN+rVV10": -3.24, "rev-vdW-DF2": -2.68, "optB88-vdW": -2.69, "spread": "0.56 eV (17%)"}, "vibrations": "calculated", "notes_on_the_results": {"doubts": ["No barrier was found on the path to its product, so its rate is an upper limit.", "Its reaction energy is that of a lower form of the product, to which no way was calculated."]}}, "other_reactions": [{"equation": "MoO₂Cl₂ → MoOCl₂* + O*", "doubts": ["Some of these results are doubtful; see the notes after them."], "r²SCAN+rVV10": {"reaction_energy_eV": -2.31}, "notes_on_the_results": {"doubts": ["At 400 °C its product mostly falls back.", "Its reaction energy is that of a lower form of the product, to which no way was calculated."]}}]}, "HfO₂": {"cell": "1.19 nm², 105 atoms before the gas, 1×1 k-points and 540 eV", "doubts": ["Some of these results are doubtful; see the notes after them."], "whole_molecule": {"held_by": "2 bonds between its Mo and the face's O, 1 bond between its O and the face's Hf, 1 hydrogen bond between its Cl and the face's H and 1 hydrogen bond between its O and the face's H", "shortest_distances_Å": {"its Mo to the face's O": 2.07, "its O to the face's Hf": 2.21, "its Cl to the face's H": 2.14}, "its_most_stretched_bond": "Mo–Cl, by 9%", "bader_charge_of_the_bound_molecule_e": -0.22, "binding_energy_eV": {"r²SCAN+rVV10": -1.92, "rev-vdW-DF2": -1.5, "optB88-vdW": -1.7, "HSE06-D3(BJ)": -1.88, "ωB97M-V": -1.86, "spread": "0.42 eV (22%)"}, "vibrations": "calculated", "desorption": {"log10_prefactor_per_second_at_400_C": 18.1, "log10_rate_constant_per_second": {"r²SCAN+rVV10": [0.8, 4.7, 7.1], "rev-vdW-DF2": [4.8, 7.8, 9.7], "optB88-vdW": [3.0, 6.4, 8.5], "HSE06-D3(BJ)": [1.3, 5.0, 7.4], "ωB97M-V": [1.4, 5.1, 7.5], "spread": [4.0, 3.1, 2.6]}}}, "fastest_reaction_by_r²SCAN+rVV10_at_400_C": {"equation": "O–H* + MoO₂Cl₂ → O–MoO₂Cl* + HCl", "doubts": ["Some of these results are doubtful; see the notes after them."], "sort": "exchange of its Cl with the face's O–H", "lengths_at_its_top_Å": {"O–H, parting": 1.37, "H–Cl, forming": 1.44, "Mo–O, forming": 1.89}, "reaction_energy_with_the_by_product_in_the_gas_eV": {"r²SCAN+rVV10": -1.02, "rev-vdW-DF2": -0.77, "optB88-vdW": -0.89, "HSE06-D3(BJ)": -1.1, "ωB97M-V": -1.01, "spread": "0.33 eV (32%)"}, "the_same_with_the_product_settled_to_a_lower_form_which_the_rates_do_not_use_eV": {"r²SCAN+rVV10": -1.22, "rev-vdW-DF2": -0.93, "optB88-vdW": -1.05, "HSE06-D3(BJ)": -1.31, "ωB97M-V": -1.21, "spread": "0.38 eV (31%)"}, "desorption_barrier_of_the_by_product_eV": {"r²SCAN+rVV10": 0.36, "rev-vdW-DF2": 0.33, "optB88-vdW": 0.36, "HSE06-D3(BJ)": 0.38, "ωB97M-V": 0.28, "spread": "0.10 eV (28%)"}, "vibrations": "calculated", "log10_prefactor_per_second_at_400_C": 12.4, "notes_on_the_results": {"doubts": ["An approximate top stands in for its transition state, so its rate is rough.", "Its top is a saddle that a separate search of ours found, and wasn't converged again here."]}}, "other_reactions": [{"equation": "MoO₂Cl₂ → MoO₂Cl* + Cl*", "doubts": ["Some of these results are doubtful; see the notes after them."], "r²SCAN+rVV10": {"reaction_energy_eV": -1.87}, "notes_on_the_results": {"doubts": ["At 400 °C its product mostly falls back.", "One of its bonds parts where no saddle was located, so its saddle is that of another stage.", "Its saddle is very loose, or another motion's."]}}, {"equation": "O–H* + MoO₂Cl₂ → O–MoOCl₂(OH)*", "doubts": ["Some of these results are doubtful; see the notes after them."], "r²SCAN+rVV10": {"reaction_energy_eV": -1.96}, "notes_on_the_results": {"doubts": ["At 400 °C its product mostly falls back.", "Its reaction energy is that of a lower form of the product, to which no way was calculated."]}}], "notes_on_the_results": {"doubts": ["D3's coefficients for Mo switch near these structures, by a step of about 0.09 eV for each such atom, so HSE06-D3(BJ)'s values are less sure."]}}}, "inhibitor_on_the_clean_surfaces": {"Co(0001)": {"cell": "1.47 nm², 112 atoms before the gas, 3×3 k-points and 540 eV", "whole_molecule": {"held_by": "3 bonds between its O and the face's Co", "shortest_distances_Å": {"its O to the face's Co": 2.13}, "its_most_stretched_bond": "P–O, by 4%", "bader_charge_of_the_bound_molecule_e": -0.06, "binding_energy_eV": {"r²SCAN+rVV10": -1.75, "rev-vdW-DF2": -1.25, "optB88-vdW": -1.36, "spread": "0.50 eV (29%)"}, "vibrations": "calculated", "desorption": {"log10_prefactor_per_second_at_400_C": 18.9, "log10_rate_constant_per_second": {"r²SCAN+rVV10": [2.7, 6.4, 8.6], "rev-vdW-DF2": [7.6, 10.1, 11.7], "optB88-vdW": [6.5, 9.3, 11.0], "spread": [4.9, 3.7, 3.1]}}}, "fastest_reaction_by_r²SCAN+rVV10_at_400_C": {"equation": "BuPO₃H₂ → O₂P(OH)Bu* + H*, by O–H scission", "doubts": ["Some of these results are doubtful; see the notes after them."], "sort": "scission of its O–H bond", "lengths_at_its_top_Å": {"O–H, parting": 1.31}, "bader_charge_of_the_gas's_atoms_at_its_end_e": -1.08, "vibrations": "calculated", "notes_on_the_results": {"doubts": ["Its reaction energy is that of a lower form of the product, to which no way was calculated."]}}, "other_reactions": [{"equation": "BuPO₃H₂ → C₄H₁₀O₃P* + H*, by C–H scission"}]}, "HfO₂": {"cell": "1.19 nm², 105 atoms before the gas, 1×1 k-points and 540 eV", "whole_molecule": {"held_by": "1 bond between its O and the face's Hf and 2 hydrogen bonds between its H and the face's O", "shortest_distances_Å": {"its O to the face's Hf": 2.17, "its H to the face's O": 1.44}, "its_most_stretched_bond": "O–H, by 10%", "bader_charge_of_the_bound_molecule_e": -0.06, "binding_energy_eV": {"r²SCAN+rVV10": -2.2, "rev-vdW-DF2": -1.91, "optB88-vdW": -2.15, "HSE06-D3(BJ)": -2.32, "ωB97M-V": -2.15, "spread": "0.41 eV (19%)"}, "vibrations": "calculated", "desorption": {"log10_prefactor_per_second_at_400_C": 20.7, "log10_rate_constant_per_second": {"r²SCAN+rVV10": [-0.3, 4.4, 7.3], "rev-vdW-DF2": [2.5, 6.5, 9.1], "optB88-vdW": [0.1, 4.7, 7.6], "HSE06-D3(BJ)": [-1.5, 3.4, 6.6], "ωB97M-V": [0.2, 4.8, 7.6], "spread": [4.0, 3.1, 2.5]}}}, "fastest_reaction_by_r²SCAN+rVV10_at_400_C": {"equation": "OH* + BuPO₃H₂ → O₂P(OH)Bu* + H₂O", "doubts": ["Some of these results are doubtful; see the notes after them."], "sort": "condensation of its O–H with the face's O–H group", "lengths_at_its_top_Å": {"O–H, parting": 1.61, "H–O, forming": 0.99, "Hf–O, forming": 2.83}, "vibrations": "calculated and estimated", "log10_prefactor_per_second_at_400_C": 12.7, "notes_on_the_results": {"doubts": ["Another proposed path, which might be lower, came to nothing in DFT.", "One of its bonds parts where no saddle was located, so its saddle is that of another stage."]}}, "other_reactions": [{"equation": "BuPO₃H₂ → PC₄H₁₀O₃* + H*", "notes_on_the_results": {"doubts": ["No barrier was found.", "At 400 °C its product mostly falls back."]}}, {"equation": "BuPO₃H₂ → O₂P(OH)Bu* + H*, by O–H scission", "doubts": ["Some of these results are doubtful; see the notes after them."], "notes_on_the_results": {"doubts": ["At 400 °C its product mostly falls back.", "Another proposed path, which might be lower, came to nothing in DFT."]}}]}}, "inhibitor_layers": {"Co(0001)": {"form": "a layer of PC₄H₁₀O₃ from BuPO₃H₂, held by O–Co bonds (BuPO₃H₂ → PC₄H₁₀O₃* + ½ H₂)", "molecules_in_the_cell": 8, "molecules_per_nm2": 5.4, "height_Å": 8.6, "bonds_to_the_face": {"O–Co": {"for_each_molecule": 2.5, "mean_Å": 2.06}}, "share_of_the_face_hidden_from_above": 1.0, "widest_opening_from_above_Å": 0.0, "widest_opening_with_one_missing_Å": 1.6, "energy_of_adding_the_first_eV": {"r²SCAN+rVV10": -2.06, "rev-vdW-DF2": -1.34, "optB88-vdW": -1.49, "spread": "0.72 eV (35%)"}, "loss_by_heat": {"equation": "C₄H₁₀O₃P* → C₄H₁₀O₂P* + O*", "doubts": ["An acid's layer on a metal may also decompose by C–H scission, which wasn't searched, and so may go far sooner than this.", "Some of these results are doubtful; see the notes after them."], "reaction_energy_eV": {"r²SCAN+rVV10": 1.33, "rev-vdW-DF2": 1.4, "optB88-vdW": 1.49, "spread": "0.16 eV (12%)"}, "vibrations": "calculated and estimated", "notes_on_the_results": {"doubts": ["By r²SCAN+rVV10 at 400 °C its product mostly falls back, so its rate of crossing is an upper limit on its decomposing by this path.", "In C₄H₁₀O₃P* → C₄H₁₀O₂P* + O* nothing was followed to the gas. Its products lie where the path ended, which may be far above their lowest places. So the molecule may decompose nearly as fast as it crosses that top."]}}, "loss_by_H₂": {"equation": "C₄H₁₀O₃P* + H₂ → BuPO₃H₂ + H*", "doubts": ["Some of these results are doubtful; see the notes after them."], "reaction_energy_with_the_by_product_in_the_gas_eV": {"r²SCAN+rVV10": 1.44, "rev-vdW-DF2": 1.23, "optB88-vdW": 1.7, "spread": "0.47 eV (33%)"}, "vibrations": "calculated", "notes_on_the_results": {"doubts": ["This is of H₂'s binding. No bound state of the whole molecule was found.", "The layer is crowded, in that its weakest molecule gains 0.4 eV less than a lone one in r²SCAN+rVV10. Any one molecule's loss can relieve that, so a fast loss may only thin the layer."]}}}, "HfO₂": {"form": "a layer of PC₄H₁₀O₃ from BuPO₃H₂, held by O–Hf bonds, in place of some of the face's OH (BuPO₃H₂ + OH* → PC₄H₁₀O₃* + H₂O)", "doubts": ["Some of these results are doubtful; see the notes after them."], "molecules_in_the_cell": 4, "molecules_per_nm2": 3.3, "height_Å": 5.4, "bonds_to_the_face": {"O–Hf": {"for_each_molecule": 2.0, "mean_Å": 2.19}}, "hydrogen_bonds": {"the face's O–H to its O": {"for_each_molecule": 0.5, "mean_Å": 2.08}, "its O–H to the face's O": {"for_each_molecule": 0.5, "mean_Å": 1.73}}, "share_of_the_face_hidden_from_above": 0.93, "widest_opening_from_above_Å": 1.6, "widest_opening_with_one_missing_Å": 3.3, "face's_protons_left_in_the_cell": {"O–H": 4}, "energy_of_adding_the_first_eV": {"r²SCAN+rVV10": -2.15, "rev-vdW-DF2": -1.81, "optB88-vdW": -2.03, "HSE06-D3(BJ)": -2.25, "ωB97M-V": -2.28, "spread": "0.47 eV (22%)"}, "loss_by_heat": {"equation": "C₄H₁₀O₃P* + H* → BuPO₃H₂", "doubts": ["Some of these results are doubtful; see the notes after them."], "note": "In r²SCAN+rVV10 its top is crossed far faster than this, and the rate is set by the escape of what leaves.", "reaction_energy_with_the_by_product_in_the_gas_eV": {"r²SCAN+rVV10": 4.0, "rev-vdW-DF2": 3.52, "optB88-vdW": 3.91, "HSE06-D3(BJ)": 4.0, "ωB97M-V": 4.18, "spread": "0.66 eV (16%)"}, "vibrations": "calculated and estimated", "notes_on_the_results": {"doubts": ["Its top has no imaginary vibration among the atoms that were moved, so it's very flat, or needs more of the face to move.", "The layer is crowded, in that its weakest molecule gains up to 0.8 eV less than a lone one in r²SCAN+rVV10. Any one molecule's loss can relieve that, so a fast loss may only thin the layer."]}}, "loss_by_H₂": {"equation": "C₄H₁₀O₃P* + H₂ → BuPO₃H₂ + H*", "doubts": ["Some of these results are doubtful; see the notes after them."], "reaction_energy_with_the_by_product_in_the_gas_eV": {"r²SCAN+rVV10": 3.77, "rev-vdW-DF2": 3.45, "optB88-vdW": 3.79, "HSE06-D3(BJ)": 3.72, "ωB97M-V": 3.8, "spread": "0.35 eV (9%)"}, "vibrations": "calculated", "notes_on_the_results": {"doubts": ["The layer is crowded, in that its weakest molecule gains up to 0.8 eV less than a lone one in r²SCAN+rVV10. Any one molecule's loss can relieve that, so a fast loss may only thin the layer."]}}, "notes_on_the_results": {"doubts": ["A proton moved as the first molecule relaxed, so that its energy is that of PC₄H₉O₃, and not quite its equation's.", "Its first molecule's energy is -2.15 eV in r²SCAN+rVV10, where the separate calculation of its reactions on the clean face gave -1.65, at another site or in another pose or cell."]}}}, "precursor_on_a_full_layer": {"Co(0001)": {"note": "These take the layer as given, though r²SCAN+rVV10 doesn't show it to stay at 400 or 550 °C.", "cell": "1.47 nm², with 256 atoms in the slab and its layer, 2×2 k-points and a cutoff of 540 eV", "whole_molecule": {"held_by": "no bond or hydrogen bond, going by distances", "shortest_distances_Å": {"its Mo to an inhibitor's H": 3.05}, "height_of_its_Mo_above_the_undisturbed_layer's_highest_heavy_atom_Å": 2.9, "bader_charge_of_the_bound_molecule_e": -0.22, "binding_energy_eV": {"r²SCAN+rVV10": -0.42, "rev-vdW-DF2": -0.37, "optB88-vdW": -0.5, "spread": "0.13 eV (31%)"}, "vibrations": "estimated", "desorption": {"log10_rate_constant_per_second": {"r²SCAN+rVV10": ["at once", "at once", "at once"], "rev-vdW-DF2": ["at once", "at once", "at once"], "optB88-vdW": [13.0, "at once", "at once"]}}}, "fastest_reaction_by_r²SCAN+rVV10_at_400_C": {"equation": "MoO₂Cl₂ → MoOCl₂* + O*", "doubts": ["Its way in between the inhibitors wasn't followed all the way from the gas, and may have a higher point.", "Some of these results are doubtful; see the notes after them."], "sort": "scission of its Mo–O bond", "lengths_at_its_top_Å": {"Mo–O, parting": 2.53}, "vibrations": "from the clean face and estimated", "log10_prefactor_per_second_at_400_C": 12.4, "notes_on_the_results": {"doubts": ["Its saddle wasn't followed down to the reactants and the products.", "The search moved inhibitors by up to 2.4 Å across the face, and the energies include that. No barrier to those moves was calculated, so the layer may block more than this shows."]}}, "other_reactions": [{"equation": "[C₄H₉O₃P]H* + MoO₂Cl₂ → [C₄H₉O₃P]MoOCl₂(OH)*, where the inhibitor's group is in square brackets", "doubts": ["Its way in between the inhibitors wasn't followed all the way from the gas, and may have a higher point.", "Some of these results are doubtful; see the notes after them."], "notes_on_the_results": {"doubts": ["At 400 °C its product mostly falls back.", "Its saddle wasn't followed down to the reactants and the products."]}}]}, "HfO₂": {"cell": "1.19 nm², with 169 atoms in the slab and its layer, 1×1 k-points and a cutoff of 540 eV", "doubts": ["Some of these results are doubtful; see the notes after them."], "not_searched": ["The clean face's reaction O–H* + MoO₂Cl₂ → O–MoOCl₂(OH)* wasn't searched here."], "whole_molecule": {"held_by": "bonding of its Mo to an inhibitor's O and hydrogen bonding of its O to an inhibitor's H", "shortest_distances_Å": {"its O to an inhibitor's H": 2.0, "its Mo to an inhibitor's O": 2.16}, "height_of_its_Mo_above_the_undisturbed_layer's_highest_heavy_atom_Å": -1.2, "bader_charge_of_the_bound_molecule_e": -0.13, "binding_energy_eV": {"r²SCAN+rVV10": -0.76, "rev-vdW-DF2": -0.51, "optB88-vdW": -0.77, "HSE06-D3(BJ)": -0.82, "ωB97M-V": -0.84, "spread": "0.33 eV (43%)"}, "vibrations": "estimated", "desorption": {"log10_prefactor_per_second_at_400_C": 17.8, "log10_rate_constant_per_second": {"r²SCAN+rVV10": [11.2, 12.7, "at once"], "rev-vdW-DF2": ["at once", "at once", "at once"], "optB88-vdW": [11.1, 12.6, "at once"], "HSE06-D3(BJ)": [10.7, 12.3, "at once"], "ωB97M-V": [10.5, 12.1, 13.2]}}}, "fastest_reaction_by_r²SCAN+rVV10_at_400_C": {"equation": "[C₄H₉O₃P]H* + MoO₂Cl₂ → [C₄H₉O₃P]MoO₂Cl* + HCl, where the inhibitor's group is in square brackets", "doubts": ["Some of these results are doubtful; see the notes after them."], "sort": "an attack at the inhibitor's own O–H", "lengths_at_its_top_Å": {"O–H, parting": 1.25, "H–Cl, forming": 1.52, "Mo–O, forming": 2.15}, "reaction_energy_with_the_by_product_in_the_gas_eV": {"r²SCAN+rVV10": -0.01, "rev-vdW-DF2": 0.14, "optB88-vdW": -0.05, "HSE06-D3(BJ)": -0.13, "ωB97M-V": -0.23, "spread": "0.37 eV"}, "desorption_barrier_of_the_by_product_eV": {"r²SCAN+rVV10": 0.31, "rev-vdW-DF2": 0.29, "optB88-vdW": 0.34, "HSE06-D3(BJ)": 0.31, "ωB97M-V": 0.26, "spread": "0.08 eV (26%)"}, "vibrations": "calculated and estimated", "notes_on_the_results": {"doubts": ["Its saddle wasn't followed down to the reactants and the products."]}}, "other_reactions": [{"equation": "O–H* + MoO₂Cl₂ → O–MoO₂Cl* + HCl"}, {"equation": "MoO₂Cl₂ → MoO₂Cl* + Cl*", "doubts": ["Some of these results are doubtful; see the notes after them."], "notes_on_the_results": {"doubts": ["At 400 °C its product mostly falls back.", "Its saddle wasn't followed down to the reactants and the products.", "Other bonds changed too, or an inhibitor was pushed up, and the energies include that."]}}], "notes_on_the_results": {"doubts": ["A proton of the surface has already moved in the bound state, from which no path was searched, so a barrier from it is an upper limit, and a rate that waits on it a lower one.", "The search met a form of the layer that lies 0.42 eV below the one that it was given, and its energies count from that.", "Other bonds changed too, or an inhibitor was pushed up, and the energies include that.", "D3's coefficients for Mo switch near these structures, by a step of about 0.13 eV for each such atom, so HSE06-D3(BJ)'s values are less sure."]}}}, "precursor_on_a_layer_with_one_molecule_missing": {"Co(0001)": {"note": "These take the layer as given, though r²SCAN+rVV10 doesn't show it to stay at 400 or 550 °C.", "cell": "1.47 nm², with 238 atoms in the slab and its layer, 2×2 k-points and a cutoff of 540 eV", "doubts": ["Some of these results are doubtful; see the notes after them."], "not_searched": ["The products of scission of its Mo–Cl bond didn't keep their bonds as DFT relaxed them."], "whole_molecule": {"held_by": "no bond or hydrogen bond, going by distances", "shortest_distances_Å": {"its O to an inhibitor's H": 2.43}, "height_of_its_Mo_above_the_undisturbed_layer's_highest_heavy_atom_Å": 0.7, "bader_charge_of_the_bound_molecule_e": -0.29, "binding_energy_eV": {"r²SCAN+rVV10": -0.65, "rev-vdW-DF2": -0.67, "optB88-vdW": -0.91, "spread": "0.26 eV (40%)"}, "vibrations": "estimated", "desorption": {"log10_prefactor_per_second_at_400_C": 16.4, "log10_rate_constant_per_second": {"r²SCAN+rVV10": [11.6, 12.7, "at once"], "rev-vdW-DF2": [11.3, 12.5, 13.2], "optB88-vdW": [9.1, 10.7, 11.8], "spread": [2.5, 2.0, null]}}}, "notes_on_the_results": {"doubts": ["The whole precursor also has a lower state between the inhibitors. The rates don't wait in it, and so may be too high where it's cool."]}}, "HfO₂": {"cell": "1.19 nm², with 153 atoms in the slab and its layer, 1×1 k-points and a cutoff of 540 eV", "doubts": ["Some of these results are doubtful; see the notes after them."], "not_searched": ["The clean face's reaction O–H* + MoO₂Cl₂ → O–MoOCl₂(OH)* wasn't searched here."], "whole_molecule": {"held_by": "bonding of its Mo to an inhibitor's O, bonding of its Mo to the face's O and hydrogen bonding of its Cl to an inhibitor's H", "shortest_distances_Å": {"its Cl to an inhibitor's H": 2.14, "its Mo to the face's O": 2.49, "its Mo to an inhibitor's O": 2.18}, "height_of_its_Mo_above_the_undisturbed_layer's_highest_heavy_atom_Å": -2.3, "bader_charge_of_the_bound_molecule_e": -0.11, "binding_energy_eV": {"r²SCAN+rVV10": -1.1, "rev-vdW-DF2": -0.83, "optB88-vdW": -1.07, "HSE06-D3(BJ)": -1.26, "spread": "0.43 eV (39%)"}, "vibrations": "estimated", "desorption": {"log10_prefactor_per_second_at_400_C": 18.1, "log10_rate_constant_per_second": {"r²SCAN+rVV10": [8.1, 10.4, 11.8], "rev-vdW-DF2": [10.8, 12.4, "at once"], "optB88-vdW": [8.4, 10.6, 12.0], "HSE06-D3(BJ)": [6.6, 9.2, 10.8], "spread": [4.2, 3.2, null]}}}, "fastest_reaction_by_r²SCAN+rVV10_at_400_C": {"equation": "O–H* + MoO₂Cl₂ → O–MoO₂Cl* + HCl", "sort": "exchange of its Cl with the face's O–H", "lengths_at_its_top_Å": {"O–H, parting": 1.49, "H–Cl, forming": 1.4, "Mo–O, forming": 2.02}, "reaction_energy_with_the_by_product_in_the_gas_eV": {"r²SCAN+rVV10": -0.47, "rev-vdW-DF2": -0.29, "optB88-vdW": -0.45, "HSE06-D3(BJ)": -0.63, "spread": "0.34 eV (72%)"}, "desorption_barrier_of_the_by_product_eV": "The products lie under 0.1 eV higher apart than where the path ended, which may be a strained state.", "vibrations": "calculated and from the clean face and estimated", "log10_prefactor_per_second_at_400_C": 13.2}, "other_reactions": [{"equation": "MoO₂Cl₂ → MoO₂Cl* + Cl*", "r²SCAN+rVV10": {"reaction_energy_eV": -1.14}, "notes_on_the_results": {"doubts": ["At 400 °C its product mostly falls back."]}}, {"equation": "[C₄H₉O₃P]H* + MoO₂Cl₂ → [C₄H₉O₃P]MoOCl₂(OH)*, where the inhibitor's group is in square brackets", "r²SCAN+rVV10": {"reaction_energy_eV": -0.92}, "notes_on_the_results": {"doubts": ["At 400 °C its product mostly falls back."]}}], "notes_on_the_results": {"doubts": ["D3's coefficients for Mo switch near these structures, by a step of about 0.11 eV for each such atom, so HSE06-D3(BJ)'s values are less sure."]}}}, "comparison": {"about": "These are calculated steps on ideal slabs, and no forecast of whether or where a film grows, even where the methods agree. A rule that we built on such steps called 22 of 50 published cases of selective deposition rightly (44%), where always saying “no selectivity” gets 25. What follows comes from the same states as the rates above. The precursor's uptake is how often an empty site gains it for at least a second. Where the bound molecule stays that long, every collision is assumed to count, less any that a calculated saddle before that state turns back. Otherwise it's the collisions times the chance of its likeliest reaction that leaves its central atom there. It has a range where a product can fall back or carry that atom off, or where the whole molecule, if it ignored its neighbours, would fill most sites but leaves within a second, as the further step that uses that state up takes a second or no time. Where r²SCAN+rVV10 has a by-product leave within that second, its calculated exit is the further step, and gives no range. By our own criterion the inhibitor stays where a lone molecule takes the layer's form within 100 s at 100 Pa, and then can't return to the gas within a second. A form that loses an H to a metal, or an acidic one to a bare metallic nitride's N or a metal's adsorbed O (whose hop to the metal is assumed), stays instead unless it's over 0.2 eV uphill in free energy, with that H adsorbed or gone as H₂ at 0.1 Pa, and always where we lack the H's energy. The layer is then taken to be complete, unless heat removes one of its molecules, or takes one over the top of a scission on a metal (other than a β hydrogen's), within a second, which may only thin it, and the precursor then has no rate. Nor has it where a form that wouldn't last crosses such a top, or loses one of two fragments other than H, sooner than it returns to the gas. Otherwise, where no form stays the surface is taken to be clean, though a few molecules may still break there, and where only another form does, whose layer wasn't calculated, the precursor has no rate. A layer is full by our own cut-off on what a further molecule gains, and a missing molecule's site is as it was before the inhibitor came. Further bonds, cross-links and reactions of a molecule's leftover ligands are left out, and only a few sorts of loss were searched. A form that has given off a by-product is assumed not to return, though on a hydroxylated oxide it might, by taking a neighbouring OH's proton.", "the_inhibitor's_fate": {"Co(0001)": {"note": "These leave out a possible way of decomposing, which wasn't searched.", "r²SCAN+rVV10": ["stays", "thins or decomposes", "thins or decomposes"], "rev-vdW-DF2": ["stays", "may decompose", "thins or decomposes"], "optB88-vdW": ["stays", "may decompose", "thins or decomposes"]}, "HfO₂": {"r²SCAN+rVV10": ["stays", "stays", "stays"], "rev-vdW-DF2": ["stays", "stays", "stays"], "optB88-vdW": ["stays", "stays", "stays"], "HSE06-D3(BJ)": ["stays", "stays", "stays"], "ωB97M-V": ["stays", "stays", "stays"]}}, "log10_of_the_precursor's_uptake_on_Co(0001)_over_that_on_HfO₂": {"without the inhibitor": {"r²SCAN+rVV10": [0.0, 0.0, 0.0], "rev-vdW-DF2": [0.0, 0.0, "-1.4 to 0.1"], "optB88-vdW": [0.0, 0.0, "-1.5 to 0.0"], "spread": [0.0, 0.0, 1.5]}}, "at_400_C": {"without the inhibitor": "By r²SCAN+rVV10, on Co(0001) the precursor binds by 2.8 eV and stays, and is assumed to be taken up at every collision, which is an upper limit, as any barrier on its way in is left out. On HfO₂ the precursor is taken up by reacting (O–H* + MoO₂Cl₂ → O–MoO₂Cl* + HCl), at very roughly 10^4 s⁻¹. On HfO₂ the top is approximate, so the rate is rough. Its calculated uptake is within tenfold on the two by all 3 methods. It's over 1 s⁻¹ on both by all 3 methods."}}}